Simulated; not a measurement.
{"formula": "CaSc3Fe", "space_group": "Pm-3m", "property": "optical response and colour of a metal", "method": {"name": "r²SCAN", "program": "dft", "known_error": "In our tests on 21 metals, its reflectance near 633 nm missed the measured one by 4 percentage points in the median, but by 19 to 28 in copper, TiN and AuAl₂, and in an earlier test by 38 in VN."}, "notes": ["The spectrum is that of independent particles, without local fields or spin–orbit coupling. The free electrons' damping isn't calculated, but taken as 0.1 eV. The transitions between bands are smeared by 0.1 eV, and their lifetimes, which would smooth peaks and dips, are left out.", "A reflectance is a flat surface's at normal incidence, and the colour is that of its mirror reflection in daylight. They and ε are means over polarisations. The film is free-standing and has that mean ε, and the sunlight is AM1.5G. The sphere is far smaller than the wavelength, and a value for a range is a mean over photon energy.", "These are the figures of the magnetic order that is given, and can change much with that order. The plasma energy and colour can be far off if the moments are false.", "The lowest plasmon is taken as the first energy at which ε₁ rises through zero with an ε₂ under 2, or under 5 if that zero is sharp. The strongest peak of energy loss can lie far higher. Over 8 eV ε₁ often grazes zero, so the plasmon can be many eV wide, and another zero could have counted. Its energy hasn't been tested against measurement.", "The remaining notes are on the crystal's structure and ground state.", "r²SCAN puts the magnetic metals Cr, Fe and Co too low in energy beside many of their compounds, so one that has been made can seem unstable, most of all where that element is among its competing phases.", "r²SCAN can give a metal moments that are too large, or that the real one lacks, and can choose the wrong order."], "values": {"unscreened_plasma_energy_of_free_electrons_eV": 3.05, "lowest_plasmon_eV": 11.78, "interband_onset_eV": null, "reflectance_percent": {"450 nm": 59, "550 nm": 53, "633 nm": 55, "650 nm": 55}, "permittivity_at_633_nm": {"ε1": -1.0, "ε2": 21}, "interband_ε2": {"0.5 eV": 37, "0.75 eV": 31, "1 eV": 23, "1.25 eV": 20, "1.5 eV": 17, "2 eV": 20, "3 eV": 9.8, "5 eV": 4.7}, "plasmonic_quality_−ε1/ε2_at_633_nm": 0.05, "colour_CIELAB": {"L*": 78, "a*": 2, "b*": -4, "C*": 5}, "sunlight_absorbed_by_an_opaque_piece_percent": 46, "daylight_through_a_10_nm_film_percent": 25, "absorption_of_a_small_sphere_in_water_um2_per_um3": {"400 to 700 nm": 18, "700 to 1350 nm": 6.2}, "mean_interband_ε2_from_800_to_2500_nm": 25}, "structure": {"cell": {"a": 5.001}, "sites": [["Ca", "1a", 0, 0, 0], ["Sc", "3c", 0, 0.5, 0.5], ["Fe", "1b", 0.5, 0.5, 0.5]], "relaxed_in": "r²SCAN", "starting_structure": "a calculated one from the Alexandria database"}, "ground_state": {"method": "r²SCAN", "program": "dft", "energy_above_hull_meV_per_atom": 179, "magnetic_order": "ferrimagnetic"}, "notes_on_the_results": {"notes": ["The mean ε₁ first rises through zero at 0.95 eV, but with an ε₂ of 25 that is too damped to count as a plasmon. The lowest zero that is sharp, or has little loss, is the plasmon at 11.78 eV.", "Up to 8 eV, the mean ε₂ of the transitions between bands has local peaks of 23 at 1.8 eV and 6.3 at 5.3 eV. It is already over 1 at 0.3 eV, the lowest energy that is looked at, so no onset is given. A clear window, in which it stays under 1 just above the plasmon, is looked for only where the plasmon lies under 5 eV.", "The absorption of a small sphere of it in water has no strong, clear peak between 0.5 and 5 eV, but rises to 80 μm² per μm³ by 5 eV. The sphere's plasmon needs ε₁ near −3.5 and a small ε₂."]}, "run_times": {"this_property": ["r²SCAN single point with independent-particle optics (5 atoms, 1,024 k-points, 92 bands, k·p interpolation between the k-points, spin-polarised): 1.7 min on 4 vCPUs (Intel Xeon)."]}}